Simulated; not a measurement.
{"formula": "UOs4B4", "space_group": "I4_1/acd", "property": "electric field gradients and quadrupole couplings", "method": {"name": "r²SCAN", "program": "dft", "known_error": "These runs use the DFT code's usual PAW data, as the ground state did."}, "notes": ["The gradients are for atoms at rest. Vzz is the tensor's principal value of largest size. A coupling is the size of eQVzz/h, for the isotope's tabulated quadrupole moment Q (Stone, IAEA, INDC(NDS)-0833, 2021).", "Spin–orbit coupling is left out, which can move the gradients at and beside U and Os. In our tests it moved some heavy elements' by next to nothing, and Bi's in Bi₂Se₃ by over half.", "We haven't compared a gradient at Os with measurement, so the known error doesn't cover it.", "The gradients are those of the magnetic state, whose order, uneven filling of the orbitals or slight distortion can give a site a gradient or an asymmetry that the structure's symmetry forbids. Where it makes a site's atoms differ, the largest is given. An NQR line leaves out the hyperfine field of that order, which would split it.", "The remaining notes are on the crystal's structure and ground state.", "A real form can lie above another if it is made at high pressure or temperature. DFT can also misrank two forms, as r²SCAN puts rutile above anatase, and hcp Co above bcc.", "A partly filled 5f shell has several states in r²SCAN, and a calculation can end in one that is up to 0.1 eV per atom above the lowest, with another gap and another ranking of the magnetic orders. In our tests, r²SCAN's volumes for metals with moments on uranium ran from 4% too small to 7% too large.", "DFT can miss strong correlation in the 5f bands of uranium, so the real states at the Fermi level may be quite different.", "r²SCAN can give a metal moments that are too large, or that the real one lacks, and can choose the wrong order."], "caution": "Some of these results are doubtful; see the notes after them.", "structure": {"origin_choice": 2, "cell": {"a": 7.524, "c": 15.134}, "sites": [["U", "8b", 0, 0.25, 0.125], ["Os", "32g", 0.1136, 0.1009, 0.4364], ["B", "32g", 0.1451, 0.0821, 0.2931]], "relaxed_in": "r²SCAN", "starting_structure": "a calculated one from the Materials Project"}, "values": {"sites": {"U": {"Vzz_1e21_V_per_m2": null}, "Os": {"Vzz_1e21_V_per_m2": 11.3, "asymmetry": 0.49, "Vzz_axis": "at 47° to its shortest bond (to B)", "isotope": "189Os", "quadrupole_coupling_size_MHz": 236, "highest_NQR_line_MHz": 123}, "B": {"Vzz_1e21_V_per_m2": 0.5, "asymmetry": 0.37, "isotope": "11B", "quadrupole_coupling_size_MHz": 0.487, "highest_NQR_line_MHz": 0.249}}}, "ground_state": {"method": "r²SCAN", "program": "dft", "energy_above_hull_meV_per_atom": 49, "magnetic_order": "antiferromagnetic"}, "notes_on_the_results": {"notes": ["In 10²¹ V/m², Vzz comes out as +11.8 (asymmetry 0.31) at U. That isn't given as a value, since the f shell may be partly filled, and this calculation can't be relied on for which of its orbitals are filled.", "By Löwdin's projections in the DFT code, Os's d orbitals hold 6.87 electrons, and dxy + dx²−y² − (dxz + dyz)/2 − dz² is +0.02, with z along the axis of Vzz. These counts move charge from anions to cations, so they compare only between sites with like neighbours, and to about 0.03 electron. A positive imbalance makes Vzz more positive, but uneven p orbitals, which aren't counted, often outweigh it.", "At B, a coarser mesh of k-points may change the gradient by up to a quarter, or by 0.04 × 10²¹ V/m² where it is small.", "The remaining notes are on the crystal's structure and ground state.", "Another structure of this formula, one built by analogy with a form of ThOs₄B₄, in space group P4_2/n, lies 39 meV per atom below the crystal.", "The ground state's moments on uranium are the spins alone, without the orbital moments that spin–orbit coupling brings. The real moments on uranium, and their order, may be quite different, and in many such metals they vanish.", "Spin–orbit coupling takes the ground state's density of states at the Fermi level from 0.14 to 0.27 per eV per atom."]}, "run_times": {"this_property": ["r²SCAN single point with electric field gradients (36 atoms, 245 k-points, spin-polarised): 1.8 min on 16 vCPUs (Intel Xeon).", "r²SCAN single point with electric field gradients on a coarser k-mesh as a check (36 atoms, 147 k-points, spin-polarised): 15 min on 4 vCPUs (Intel Xeon).", "r²SCAN single point (36 atoms, 200 k-points, spin-polarised): 1.9 min on 16 vCPUs (Intel Xeon).", "Together these used 2.0 vCPU-hours."]}}